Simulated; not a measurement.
{"step": "Ni(iPr-amd)2* → Ni(CH3CH(CH3)NC(CH3)NC(CH3)CH3)(iPr-amd)* + H*", "covered_by": "CH3CH(CH2)CH3*, 3 in the cell, or 1.8 a nm²", "abbreviations": {"CH3CH(CH2)CH3": "isobutyl, C4H9", "iPr-amd": "N,N'-diisopropylacetamidinate, C8H17N2"}, "face": "NiAl(110)", "about": "Part of a network of reactions for the thermal atomic layer deposition of NiAl on itself. The slab was cut from the crystal at rev-vdW-DF2's lattice (a = 2.881 Å), and is 6.2 Å thick, with its lowest 50% of atoms held and Al and Ni outermost. In rev-vdW-DF2 it had the lowest surface energy of 8 endings of 5 low-index faces that aren't polar, each in its smallest cell, at chemical potentials midway between those of the film's equilibria with its two neighbouring solids. In rev-vdW-DF2's tests of this slab with Cl, CO and an adatom, a finer k-mesh than the energies' moved an energy of adsorption by up to 0.02 eV (1.2%), a wider cell (where the site was the same) by 0.01 eV (1.1%), and more held layers by 0.04 eV (2.9%), where the percentages are of those energies' mean size.", "method": "Plane-wave PAW DFT in our DFT code. rev-vdW-DF2 made the structures and vibrations, from starts that learned potentials proposed, and r²SCAN+rVV10, optB88-vdW and RPBE are single points on those structures. optB88-vdW is close kin to rev-vdW-DF2, so their agreement shows little. RPBE has no dispersion, so it binds large fragments too weakly, to the slab and to each other. A star marks what is adsorbed. Energies are electronic, with no zero-point energy unless they say so. PET-MAD ran with D3 dispersion. The slab is Al56Ni56, with its lowest 56 atoms held, in a cell of 1.64 nm² by 25 Å, with a dipole correction. Its k-mesh is 2×2 shifted for structures and 3×3 for energies, which are extrapolated from a Gaussian smearing of 0.2 eV. Each energy had a search for lower electronic states. rev-vdW-DF2's also tested for a magnet, and the other methods have spin only where it found one. In a bond or a structure the slab's atoms are marked (s) and the layer's (l), and z is from the slab's highest atom under the layer alone. Atoms count as bonded within 1.22 times the sum of their covalent radii plus 0.1 Å, and hollows of different stacking aren't told apart. Wavenumbers are with the slab held still, so by the reduced mass the stretch of a bond to one of its atoms is too low, by up to about half where that atom is much the lighter. The layer is held still too, so the stretch of a heavy atom's bond to one of its light atoms can be several times too low. The layer's copies are spectators, and whatever the equation names is added to them. Every structure has that same count, which stay whole on the slab but are arranged anew, and its energy is taken against the layer alone, as its own search arranged it, which needn't be the lowest way. What is added can squeeze the spectators into the rest of a small cell, which can cost more than on a wide face at this coverage. Only a metal atom that is added, bare or in a complex, may bond to spectators, and not if one of its ligands is their like. Any other bond to one counts as another species, and so as another step. Whether such a layer would form, or last at a process's temperature, isn't tested here. Each reactant and product is at its lowest found, in a cell of its own with the whole layer. But Ni(iPr-amd)2* was sought by landing the free molecule, so a lower form may lie behind a barrier. A path may pass through such a form, and the values still count from the given one.", "the_layer_alone_in_rev-vdW-DF2": {"copies_by_their_bonds": {"C to 1 Al": 2, "C to 1 Al and 1 Ni": 1}}, "search": "The learned potential PET-MAD began 18 scans and 40 guesses with the bonds half made, tried tops in 64 further arrangements of the spectators, and refined the lowest. A further search put DFT's top on the clean face among the spectators. Another search began from a low pose of Ni(iPr-amd)2* that DFT had relaxed. DFT tried only the lowest few paths, and a lower one may exist. Moves between sites, of the spectators too, are taken to be faster than the step.", "known_errors": ["Against 15 barriers of small molecules on Ru, Rh, Ir and NiAl, derived from measurements (three are those of functionals that match molecular beams, one of them RPBE), the mean absolute error was 0.41 eV (46% of the mean size) in rev-vdW-DF2, 0.50 (55%) in r²SCAN+rVV10, 0.35 (39%) in optB88-vdW and 0.16 (18%) in RPBE. On average rev-vdW-DF2 put the 7 from the gas 0.56 eV (77%) too low, the 5 splittings on the surface 0.29 eV (31%) too low and the 3 recombinations 0.28 eV (22%) too high. In rev-vdW-DF2, 29 differences between them of over 0.2 eV (0.87 on average) were 58% off, and 86% had the right sign. So rev-vdW-DF2 missed our pass mark (0.2 eV and 25%, with differences under 50% off and 85% right in sign). RPBE met it. Trends between faces are barely tested. No measured case had a halogen, a precursor or a large ligand, or was on Mo or a silicide.", "In all 26 whole reactions that were checked against tabulated enthalpies (of metal halides, carbonyls and RuO₄), all four methods put the way from the gaseous precursor to the film too far uphill, by a mean 1.6 to 1.9 eV a molecule (47% to 57% of the mean size). Their spread doesn't show this error, and how it's shared among the steps is unknown.", "That check is of clean faces. Among spectators only two values were checked, water's binding among O on Ru and CO's barrier to burning among O on Rh (with 0.44 of a layer, against the measured 0.5), and the mean absolute error was 0.18 eV (20% of the mean size) in rev-vdW-DF2, 0.33 (37%) in r²SCAN+rVV10, 0.18 (21%) in optB88-vdW and 0.27 (30%) in RPBE. These are too few for a pass.", "A lower arrangement may exist. A fragment that is no step's reactant has seldom had such a start.", "Of 161 random states and tops on covered faces, a search twice as long from another seed found one lower by over 0.1 eV for 29 (18%), by 1.12 eV at most, and only a higher one for 25. It found one for 1 of the 2 that had none.", "In 14 random cases with no spin in the narrower cells, VASP's r²SCAN+rVV10 gave the saddles' heights over their two ends within 0.008 eV of this program's on average (1.0% of their mean size), and 0.04 eV at worst."], "outcome": "The top is a saddle that was converged on DFT's forces, with a negative curvature along its mode. DFT relaxations from its two sides gave the structures before and after it. Those could stop at 0.05 eV/Å, so either may be a shelf and no true minimum.", "top_above_the_reactants_eV": {"covered": {"rev-vdW-DF2": 1.19, "r²SCAN+rVV10": 1.26, "optB88-vdW": 1.26, "RPBE": 1.04, "range": "0.22 eV, 19% of their mean size (0.07 eV without RPBE)"}, "clean": {"rev-vdW-DF2": 1.16, "r²SCAN+rVV10": 1.13, "optB88-vdW": 1.22, "RPBE": 1.23}}, "top_above_the_free_molecule_eV": {"covered": {"rev-vdW-DF2": -0.53, "r²SCAN+rVV10": -0.52, "optB88-vdW": -1.02, "RPBE": 3.51, "range": "4.53 eV, 325% of their mean size (0.50 eV without RPBE)", "signs": "differ, but only by RPBE's"}, "clean": {"rev-vdW-DF2": -0.91, "r²SCAN+rVV10": -1.1, "optB88-vdW": -1.14, "RPBE": 2.22}}, "rise_of_the_top_from_the_clean_face_eV": {"rev-vdW-DF2": 0.38, "r²SCAN+rVV10": 0.58, "optB88-vdW": 0.12, "RPBE": 1.28, "range": "1.16 eV, 197% of their mean size (0.46 eV without RPBE)", "signs": "agree"}, "rates": {"about": "By transition-state theory, at kT/h over the highest in free energy of the top and the two sides, with no tunnelling, diffusion or count of equivalent paths. Where two fragments meet, a constant is per site, and is to be multiplied by both coverages. The adsorbate's atoms vibrate harmonically on a rigid slab, with imaginary modes and those under 50 cm⁻¹ raised to that, which understates the entropy of what is loosely bound. They leave out the layer's own vibrations and the entropy of its arrangements. The products apart have no energy here, so no rise to them is counted.", "°C": [200, 300, 400], "forward": {"rev-vdW-DF2_zero_point_change_to_the_top_eV": -0.22, "rev-vdW-DF2_prefactor_over_the_top_at_300_°C_per_s": "4.0e+13", "log10_rate_constant_per_s": {"rev-vdW-DF2": [3.1, 5.0, 6.4], "r²SCAN+rVV10": [2.4, 4.4, 5.9], "optB88-vdW": [2.4, 4.5, 5.9], "RPBE": [4.7, 6.3, 7.5], "range": [2.3, 1.9, 1.6], "range_without_RPBE": [0.7, 0.6, 0.5]}}, "from_the_gas": {"about": "Of an ideal gas that is trapped at every collision, and then either leaves or takes this step, on 15 sites a nm². It assumes a free way to where the path begins, which may be a ready hole in the layer, so the real chance may be orders of magnitude lower.", "collisions_per_site_and_s_at_10_Pa": [4400.0, 4000.0, 3700.0], "log10_chance_per_collision_if_the_way_in_is_free": {"rev-vdW-DF2": [-2.4, -3.6, -4.3], "r²SCAN+rVV10": [-2.6, -3.7, -4.4], "optB88-vdW": [0.0, -0.1, -0.7], "RPBE": [-45.4, -39.0, -34.5], "range": [45.4, 38.9, 33.8], "range_without_RPBE": [2.6, 3.6, 3.7]}}}, "in_rev-vdW-DF2": {"apart": {"Ni(iPr-amd)2*": "Ni to 2 Al and 2 Ni; N to 1 Al (×2)"}, "along_the_path": {"before": {"eV_against_the_top_on_the_structures_mesh": -1.13, "parting_C8–H9_Å": 1.11, "bonded": "Ni to 2 Al and 2 Ni; N to 1 Al (×2)"}, "top": {"eV_against_the_top_on_the_structures_mesh": 0.0, "parting_C8–H9_Å": 1.78, "bonded": "Ni to 2 Al and 2 Ni; N to 1 Al (×2); H to 1 Ni"}, "after": {"eV_against_the_top_on_the_structures_mesh": -0.48, "parting_C8–H9_Å": 3.37, "bonded": "Ni to 1 Al and 2 Ni; H to 1 Al and 1 Ni; N to 1 Al"}}, "at_the_top": {"bonds_to_the_slab_Å": {"Ni1–Al(s)": [2.7, 2.97], "Ni1–Ni(s)": [2.72, 2.75], "N7–Al(s)": [2.5], "H9–Ni(s)": [1.58], "N45–Al(s)": [1.99]}, "own_bonds_Å": {"C2–C6": 1.51, "Ni1–N7": 1.93, "C6–N7": 1.42, "N7–C8": 1.36, "C8–C10": 1.5, "C8–C14": 1.52, "C6–N18": 1.29, "N18–C19": 1.46, "C19–C21": 1.52, "C19–C25": 1.53, "C29–C33": 1.49, "Ni1–N34": 2.03, "C33–N34": 1.29, "N34–C35": 1.47, "C35–C37": 1.53, "C35–C41": 1.53, "Ni1–N45": 2.02, "C33–N45": 1.43, "N45–C46": 1.52, "C46–C48": 1.53, "C46–C52": 1.53}, "bader_charge_e": -0.64, "bader_charges_e": {"Ni1": 0.52, "C2": -0.01, "C6": 0.97, "N7": -1.18, "C8": 0.46, "C10": -0.01, "C14": 0.02, "N18": -1.12, "C19": 0.36, "C21": 0.02, "C25": 0.03, "C29": -0.01, "C33": 0.97, "N34": -1.13, "C35": 0.35, "C37": 0.03, "C41": 0.01, "N45": -1.24, "C46": 0.29, "C48": -0.0, "C52": 0.0}, "work_function_eV": {"the_layer_alone": 4.25, "with_it": 3.36}, "wavenumbers_cm-1": "477i 54 59 64 70 72 82 85 95 107 110 125 126 137 140 144 149 162 167 175 188 207 214 216 225 228 232 240 249 253 262 271 280 300 305 315 321 335 351 362 366 383 398 419 425 448 458 490 501 521 546 582 584 598 653 694 737 763 779 794 805 865 870 893 902 909 914 916 929 933 934 937 944 948 971 997 1001 1007 1012 1043 1081 1102 1106 1113 1127 1131 1145 1147 1152 1190 1201 1228 1246 1273 1291 1310 1314 1329 1332 1336 1336 1338 1341 1345 1348 1350 1360 1363 1367 1379 1397 1403 1408 1411 1418 1422 1423 1426 1431 1431 1438 1438 1441 1442 1445 1450 1453 1459 1460 1460 1601 1636 2859 2887 2900 2908 2931 2933 2935 2938 2940 2944 2947 2949 2954 2967 2973 2986 2989 2995 2998 3000 3001 3004 3004 3007 3008 3013 3024 3029 3031 3038 3041 3042 3082", "to_the_nearest_spectators_Å": ["H11–H(l) 2.08", "H20–H(l) 2.14", "H49–H(l) 2.21"], "structure_Å": "Ni1 0.00 0.00 2.12; C2 3.40 -2.17 3.06; H3 4.25 -1.69 2.56; H4 3.72 -2.46 4.07; H5 3.16 -3.08 2.48; C6 2.24 -1.21 3.08; N7 0.97 -1.61 2.57; C8 0.49 -2.85 2.88; H9 0.92 -3.74 1.40; C10 -0.99 -3.09 2.75; H11 -1.20 -4.05 2.26; H12 -1.44 -3.16 3.75; H13 -1.49 -2.28 2.20; C14 1.13 -3.67 3.99; H15 0.37 -4.31 4.45; H16 1.54 -3.01 4.77; H17 1.94 -4.33 3.64; N18 2.28 0.01 3.46; C19 3.51 0.53 4.07; H20 4.38 -0.06 3.75; C21 3.73 1.98 3.65; H22 4.68 2.35 4.08; H23 2.92 2.62 4.01; H24 3.79 2.07 2.56; C25 3.38 0.40 5.59; H26 2.51 0.96 5.95; H27 3.25 -0.65 5.89; H28 4.28 0.79 6.09; C29 -3.20 1.77 3.49; H30 -3.05 2.66 4.12; H31 -3.88 1.09 3.99; H32 -3.65 2.12 2.54; C33 -1.88 1.14 3.18; N34 -1.36 0.07 3.64; C35 -1.86 -0.74 4.76; H36 -1.12 -1.54 4.87; C37 -1.83 0.06 6.07; H38 -2.12 -0.60 6.90; H39 -2.53 0.90 6.05; H40 -0.82 0.44 6.27; C41 -3.23 -1.39 4.53; H42 -3.36 -1.73 3.48; H43 -4.06 -0.71 4.77; H44 -3.34 -2.27 5.18; N45 -0.99 1.76 2.24; C46 -0.21 2.87 2.93; H47 0.68 2.99 2.29; C48 -0.97 4.20 2.97; H49 -0.25 5.02 3.12; H50 -1.70 4.23 3.80; H51 -1.50 4.40 2.02; C52 0.26 2.53 4.34; H53 0.94 3.33 4.67; H54 0.79 1.57 4.37; H55 -0.58 2.51 5.05; Al(s) -1.36 1.90 0.29; Al(s) 1.01 -1.44 0.08; Ni(s) 0.96 1.02 -0.21; Ni(s) -1.32 -0.61 -0.22; Ni(s) 1.00 -3.95 -0.16; H(l) -1.89 -5.93 1.69; H(l) 6.00 -0.22 2.35; H(l) 1.32 6.21 4.12"}}, "notes": ["The two faces' tops are bound in unlike ways, so their difference includes a change of path.", "In RPBE the reactant lies above the free molecule at this structure, so barriers and rates from that state mean little there."], "doubts": ["The barrier to getting through the layer from the gas has no estimate here, and may be what limits this step."], "run_times": ["a search for a fragment's layers with the learned potential PET-MAD (255 atoms): 14,221 s on 16 vCPUs (Intel Xeon).", "anneals by molecular dynamics, and relaxations with a learned potential, and not DFT (151 atoms): 78 s on one shared H100.", "relaxations with a learned potential, and not DFT (151 atoms): 2 s on one shared H100.", "rev-vdW-DF2 relaxation of a slab in our DFT code, 4 runs (151 atoms): 219 to 571 s each on 16 vCPUs (AMD EPYC, Intel Xeon).", "rev-vdW-DF2 single point on a slab in our DFT code, with a search for lower electronic states, 2 runs (151 atoms): 136 to 860 s each on 16 vCPUs (Intel Xeon).", "a search for a fragment's poses with the learned potential PET-MAD (167 atoms): 935 s on 16 vCPUs (AMD EPYC).", "a search for a step's saddles with the learned potential PET-MAD, 4 runs (167 to 206 atoms): 2,522 to 5,725 s each on 16 vCPUs (AMD EPYC, Intel Xeon).", "a search for a fragment's poses among spectators with the learned potential PET-MAD (206 atoms): 1,797 s on 16 vCPUs (Intel Xeon).", "rev-vdW-DF2 search for a saddle and its ends in our DFT code, with the learned potential PET-MAD choosing the steps, 2 runs (206 atoms): 1,106 to 2,980 s each on 16 vCPUs (AMD EPYC, Intel Xeon).", "r²SCAN+rVV10 single point on a slab in our DFT code, with a search for lower electronic states (151 atoms): 260 s on 16 vCPUs (AMD EPYC).", "optB88-vdW single point on a slab in our DFT code, with a search for lower electronic states (151 atoms): 206 s on 16 vCPUs (Intel Xeon).", "RPBE single point on a slab in our DFT code, with a search for lower electronic states (151 atoms): 88 s on 16 vCPUs (Intel Xeon).", "rev-vdW-DF2 single point on a slab in our DFT code, with a search for lower electronic states (206 atoms): 435 s on 32 vCPUs (Intel Xeon).", "r²SCAN+rVV10 single point on a slab in our DFT code, with a search for lower electronic states (206 atoms): 232 s on 32 vCPUs (AMD EPYC).", "optB88-vdW single point on a slab in our DFT code, with a search for lower electronic states (206 atoms): 66 s on 32 vCPUs (AMD EPYC).", "RPBE single point on a slab in our DFT code, with a search for lower electronic states (206 atoms): 60 s on 32 vCPUs (AMD EPYC).", "rev-vdW-DF2 force constants of an adsorbate by finite differences in our DFT code, 10 runs (206 atoms): 720 to 3,000 s each on 16 vCPUs (AMD EPYC, Intel Xeon)."]}